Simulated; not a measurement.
{"subject": "Diffusion of one Fe adatom on monolayer 1T-HfSe₂", "series": ["Adatoms on monolayer 1T-HfSe₂, in which the adatom changes", "Fe adatoms on free-standing monolayers, in which the monolayer changes"], "substrate": "The cell has Hf₁₆Se₃₂ and one adatom, in 15.02 × 15.02 Å at 60°, and is 18.6 Å high. The sheet is free-standing, with no atom held, and its unstrained r²SCAN+rVV10 lattice constant is 3.755 Å. The clean slab was relaxed in each semilocal method, also from one random shake, which found nothing lower by over 0.02 eV.", "method": {"r²SCAN+rVV10": "Plane-wave PAW in the DFT code, with a cutoff of 510 eV (the middle of a smooth one), 2 × 2 k-points centred on Γ, Gaussian smearing of 0.01 eV extrapolated to zero, and a dipole correction. Spin is collinear, with a free moment. Each site and saddle is converged to 0.03 eV/Å on DFT's own forces, and each saddle's DFT curvature along its path is negative or nearly zero, unless a doubt says otherwise. Forces had an SCF tolerance of 1e-6 eV an atom, which is looser than the default. Each energy had the default, and the program's search for lower electronic states.", "rev-vdW-DF2": "Converged in the same way at its own lattice constant (-0.1%), with a cutoff of 420 eV. Its points began at r²SCAN+rVV10's, and it had no search of its own for other sites or paths.", "PBEsol": "Converged in the same way at its own lattice constant (-1.2%), with a cutoff of 420 eV. Its points began at r²SCAN+rVV10's, and it had no search of its own for other sites or paths.", "HSE06+D3(BJ)": "Single points on r²SCAN+rVV10's structures, at 420 eV, with the search for lower electronic states. D3 has its published weights, under which its coefficients can jump along a path, so the barriers are HSE06's without it. Only each route's highest saddle was repeated.", "search": "The learned potential PET-OMat-S v1.0.0, corrected to this case's 19 r²SCAN+rVV10 points, proposed the structures. From 8 unlike places it found 3 sites and traced 4 paths between sites. Exchange with the surface's atoms isn't covered. Every energy here is DFT's, but which sites a saddle joins, and the stability of each point in other directions, rest on that corrected potential.", "left_out": "The energies have no zero-point or thermal part, and no spin–orbit coupling. The cell is neutral, and the surface has no defects but those named."}, "known_errors": ["Against 87 measured barriers on flat faces, mostly of metals, r²SCAN+rVV10's median error is 26% (0.08 eV), more often too high than too low, which misses our mark of 20%. Between cases that share an adatom or a substrate and differ by over 0.1 eV, it has the right order in 169 of 186 pairs, with a mean error of 47% of the mean difference. The measurements have errors too, and those of different laboratories sometimes differ severalfold. Only 9 of them aren't on metals (Ge(001), Si(001), TiO2(110), graphene), and there the median error is 31% (0.09 eV), or 26% in PBEsol.", "Against 26 measured adsorption energies of metal atoms, nearly all on metals, r²SCAN+rVV10's median error is 26% (0.53 eV; always guessing the measured median gives 15%), and it binds too strongly in 21. That misses our mark of 10%.", "A harder search from other starts, begun on another potential, was made for 10 random cases of this sort. It changed 1 of 8 barriers by over 0.03 eV (+0.03 eV), and 1 more had a value in only one of the searches. Rearranged structures are only met by chance, and it met one over 0.1 eV below the usual search's lowest in none of those cases. In one its lowest site was 0.4 eV (15%) higher.", "In 5 random cases on sheets, a wider cell changed barriers by a mean of 0.01 eV (2% of their mean size) and at most 0.02 eV, and adsorption energies by a mean of 0.03 eV (1% of their mean size) and at most 0.08 eV. In 1 case the larger cell gave no barrier."], "meanings": "An adsorption energy is from the clean slab and the free atom, and is negative where the atom binds. A barrier for hopping is the highest saddle on the lowest route that was found from the adatom's lowest site to a copy of it, less that site's energy. A structure counts as rearranged, and not as a site, if an atom of the slab has left its place, or if the adatom lies over 2 Å below where it would touch the slab from above (by covalent radii).", "doubts": ["Some of these results are doubtful; see the notes after them."], "energies_eV": {"barrier for hopping, in the easiest direction": {"r²SCAN+rVV10": 1.06, "rev-vdW-DF2": 1.142, "PBEsol": 1.273, "HSE06": 0.749}, "adsorption energy": {"r²SCAN+rVV10": -3.371, "rev-vdW-DF2": -3.622, "PBEsol": -4.376, "HSE06+D3(BJ)": -2.502}}, "agreement_between_methods": ["The barrier for hopping spans 0.524 eV among these 4 methods, or 50% of their mean size.", "The adsorption energy spans 1.874 eV among these 4 methods, or 54% of their mean size.", "They agree on the sign of each energy that more than one of them gives."], "rates_per_second": {"about": "At 25, 100, 250 and 400 °C, for crossing one copy of that saddle from the site that its barrier counts from, by transition-state theory with no tunnelling or recrossing. Every method takes r²SCAN+rVV10's prefactors, which treat the adatom alone, on a held slab, as a quantum harmonic oscillator. The prefactors haven't been checked against measurements, and an error of 0.1 eV in a barrier changes a rate 49-fold at 25 °C and 5.6-fold at 400 °C.", "hopping, in the easiest direction": {"prefactor": "5.9e12, 5.8e12, 5.8e12, 5.7e12 (from vibrations of 4.8, 7.0 and 7.0 THz at the site, and 4.9 and 8.4 THz across the saddle)", "r²SCAN+rVV10": "7.1e-6, 2.8e-2, 3.5e2, 6.6e4", "rev-vdW-DF2": "2.9e-7, 2.2e-3, 5.7e1, 1.6e4", "PBEsol": "1.8e-9, 3.7e-5, 3.1e0, 1.7e3", "HSE06": "1.3e0, 4.4e2, 3.5e5, 1.4e7", "fastest_over_slowest": "7.2e8, 1.2e7, 1.1e5, 8.4e3"}}, "routes_in_r²SCAN+rVV10": {"barrier for hopping, in the easiest direction": "Routes of this height span the whole plane. On the corrected potential one of them has 2 moves, of 2.2 and 2.2 Å, and advances by (-1.9, 3.2) Å."}, "sites_and_saddles_in_r²SCAN+rVV10": {"lowest site": {"place": "the site above a chalcogen of the lower plane", "nearest_neighbours_A": "3 Se at 2.34, 3 Hf at 2.84", "height_over_the_clean_slab's_outermost_atom_A": 0.41, "most_displaced_atom_of_the_slab": "Se, by 0.18 Å", "adatom's_Bader_charge_e": 0.38, "adatom's_Hirshfeld_moment_muB": 2.54, "cell's_moment_muB": 2.0, "highest_filled_and_lowest_empty_level_at_the_sampled_k_points_from_the_vacuum_eV": {"r²SCAN+rVV10": [-5.52, -4.79], "HSE06+D3(BJ)": [-5.33, -4.6]}, "atoms_around_the_adatom_A": "Fe 0.00 0.00 0.00; Se 2.01 -1.16 -0.31; Se 0.00 2.32 -0.31; Se -2.01 -1.16 -0.31; Hf 1.82 1.05 -1.90; Hf -1.82 1.05 -1.90; Hf 0.00 -2.10 -1.90; Se 0.00 0.00 -3.56"}, "saddle of the hop": {"energy_over_the_lowest_site_eV": 1.06, "place": "1.0 Å from the site above Hf", "nearest_neighbours_A": "2 Se at 2.29, 1 Hf at 2.65", "height_over_the_clean_slab's_outermost_atom_A": 0.84, "most_displaced_atom_of_the_slab": "Se, by 0.28 Å", "adatom's_Bader_charge_e": 0.6, "adatom's_Hirshfeld_moment_muB": 2.99, "cell's_moment_muB": 3.5, "adatom's_rough_share_of_the_motion_along_the_path": 0.92, "atoms_around_the_adatom_A": "Fe 0.00 0.00 0.00; Se 1.17 1.81 -0.77; Se -0.98 -1.91 -0.77; Hf -0.89 0.51 -2.45; Se -2.70 1.56 -0.79; Se 2.85 -1.64 -0.79; Hf 2.93 0.50 -2.40; Hf 1.03 -2.78 -2.40; Se 1.02 -0.59 -3.92"}, "other site 1": {"energy_over_the_lowest_site_eV": 0.103, "place": "the site above a chalcogen of the lower plane", "nearest_neighbours_A": "2 Se at 2.34, 1 Se at 2.35, 1 Se at 2.69, 1 Hf at 2.69, 2 Hf at 2.70", "height_over_the_clean_slab's_outermost_atom_A": -0.17, "most_displaced_atom_of_the_slab": "Se, by 0.26 Å", "adatom's_Bader_charge_e": 0.42, "adatom's_Hirshfeld_moment_muB": 2.69, "cell's_moment_muB": 2.0, "atoms_around_the_adatom_A": "Fe 0.00 0.00 0.00; Se 2.01 -1.17 0.27; Se -0.01 2.33 0.27; Se -2.02 -1.17 0.27; Se 0.00 0.00 -2.69; Hf 2.01 1.16 -1.36; Hf 0.00 -2.33 -1.37; Hf -2.02 1.16 -1.37"}, "other site 2": {"energy_over_the_lowest_site_eV": 0.615, "place": "the site above Hf", "nearest_neighbours_A": "1 Se at 2.37, 2 Se at 2.39, 1 Hf at 2.56", "height_over_the_clean_slab's_outermost_atom_A": 0.82, "most_displaced_atom_of_the_slab": "Hf, by 0.18 Å", "adatom's_Bader_charge_e": 0.63, "adatom's_Hirshfeld_moment_muB": 2.93, "cell's_moment_muB": 3.0, "atoms_around_the_adatom_A": "Fe 0.00 0.00 0.00; Se 1.93 1.11 -0.80; Se -0.04 -2.25 -0.80; Se -1.97 1.09 -0.80; Hf -0.04 -0.02 -2.55; Se -0.03 4.31 -0.81; Se 3.72 -2.18 -0.81; Se -3.77 -2.18 -0.81"}}, "clean_surface": {"band_edges_on_a_Γ_centred_3x3_mesh_from_the_vacuum_eV": {"r²SCAN+rVV10": [-5.9, -4.94], "HSE06+D3(BJ)": [-6.1, -4.78]}, "the_same_at_the_k_points_of_the_adatom's_runs,_which_can_miss_the_edges": {"r²SCAN+rVV10": [-5.9, -4.95], "HSE06+D3(BJ)": [-6.1, -4.78]}}, "free_atom": {"moment_muB": {"r²SCAN+rVV10": 4.0, "rev-vdW-DF2": 4.0, "PBEsol": 4.0, "HSE06+D3(BJ)": 4.0}}, "notes_on_the_results": {"doubts": ["In r²SCAN+rVV10 the saddle of the hop, other site 1 and other site 2 have partly filled or nearly touching levels, so the energy and moment there may depend on the cell and the k-mesh, and no polaron was sought.", "For the saddle of the hop, the program warned in HSE06+D3(BJ) of excitonic instability.", "For the saddle of the hop, the program warned in HSE06+D3(BJ) that the state's uneven filling of the k-points may be an artefact of exact exchange.", "In HSE06+D3(BJ) the saddle of the hop has partly filled or nearly touching levels, so the energy and moment there may depend on the cell and the k-mesh, and no polaron was sought.", "In r²SCAN+rVV10 and HSE06+D3(BJ) the spin differs between a site and its saddle. The barrier assumes that it changes freely, and a crossing of the two states elsewhere on the path could lie higher."]}, "run_times": ["r²SCAN+rVV10 scan of a sheet's lattice constant in the DFT code (3 atoms): 20 s on 8 vCPUs (AMD EPYC).", "r²SCAN+rVV10 relaxation of a clean slab (48 atoms): 264 s on 16 vCPUs (AMD EPYC).", "search for sites and paths on the learned potential PET-OMat-S v1.0.0 (49 atoms): 118 s on 8 vCPUs (AMD EPYC).", "r²SCAN+rVV10 single points that steer the search in the DFT code, 3 runs (49 atoms): 22 to 34 s each on one H100.", "search for sites and paths on the learned potential PET-OMat-S v1.0.0, corrected to the DFT points so far, 3 runs (49 atoms): 77 to 110 s each on 8 vCPUs (AMD EPYC, Intel Xeon).", "r²SCAN+rVV10 points that settle a minimum, and its search for lower states, in the DFT code, 3 runs (49 atoms): 47 to 70 s each on one H100.", "r²SCAN+rVV10 points that settle a saddle, and its search for lower states, in the DFT code (49 atoms): 50 s on one H100.", "r²SCAN+rVV10 single point of a clean slab, with the search for lower states, in the DFT code (48 atoms): 345 s on 16 vCPUs (AMD EPYC).", "r²SCAN+rVV10 states of a free atom in the DFT code (1 atoms): 74 s on 8 vCPUs (AMD EPYC).", "r²SCAN+rVV10 single point of a clean slab, for its band edges, in the DFT code (48 atoms): 9 s on one H200.", "r²SCAN+rVV10 single points for the adatom's vibrations in the DFT code, 2 runs (49 atoms): 30 to 34 s each on one H100.", "rev-vdW-DF2 scan of a sheet's lattice constant in the DFT code (3 atoms): 25 s on 8 vCPUs (AMD EPYC).", "rev-vdW-DF2 relaxation of a clean slab, 2 runs (48 atoms): 17 to 152 s each on 16 vCPUs (AMD EPYC).", "rev-vdW-DF2 single point of a clean slab, with the search for lower states, in the DFT code (48 atoms): 123 s on 16 vCPUs (AMD EPYC).", "rev-vdW-DF2 states of a free atom in the DFT code (1 atoms): 234 s on 8 vCPUs (AMD EPYC).", "rev-vdW-DF2 points that settle a minimum, and its search for lower states, in the DFT code, 2 runs (49 atoms): 31 to 38 s each on one H100.", "rev-vdW-DF2 points that settle a saddle, and its search for lower states, in the DFT code (49 atoms): 38 s on one H100.", "PBEsol scan of a sheet's lattice constant in the DFT code (3 atoms): 18 s on 8 vCPUs (AMD EPYC).", "PBEsol relaxation of a clean slab, 2 runs (48 atoms): 10 to 121 s each on 16 vCPUs (AMD EPYC).", "PBEsol single point of a clean slab, with the search for lower states, in the DFT code (48 atoms): 105 s on 16 vCPUs (AMD EPYC).", "PBEsol states of a free atom in the DFT code (1 atoms): 20 s on 8 vCPUs (AMD EPYC).", "PBEsol points that settle a minimum, and its search for lower states, in the DFT code, 2 runs (49 atoms): 22 to 28 s each on one H100.", "PBEsol points that settle a saddle, and its search for lower states, in the DFT code (49 atoms): 54 s on one H100.", "HSE06+D3(BJ) single point of a clean slab, with the search for lower states, in the DFT code (48 atoms): 45 s on one H200.", "HSE06+D3(BJ) states of a free atom in the DFT code (1 atoms): 105 s on 8 vCPUs (AMD EPYC 9755).", "HSE06+D3(BJ) single point of a clean slab, for its band edges, in the DFT code (48 atoms): 15 s on one H200.", "HSE06+D3(BJ) single points, with the search for lower states, in the DFT code (49 atoms): 115 s on one H100."]}